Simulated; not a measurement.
{"formula": "ZnO", "space_group": "R3m", "property": "Seebeck coefficient against doping and temperature", "of": {"carriers": "holes"}, "method": {"name": "Boltzmann equation at a constant relaxation time, on r²SCAN's bands with spin–orbit coupling", "program": "The DFT code and BoltzTraP2 26.3.1", "known_error": "In our only tests with gaps over 1 eV in r²SCAN, on three oxides and TiCoSb, whose gaps reach 2.2 eV, it fell short of all 14 measured coefficients, typically by a third."}, "notes": ["BoltzTraP2 interpolated the bands from 111 k-points that symmetry leaves distinct, and misses further points near the edges by about 1 meV.", "Each mass is that of one parabolic band with as many holes and the same conductivity or Seebeck coefficient.", "The values without an axis are for grains of all orientations side by side.", "While one sign of carrier conducts, the coefficient depends on how the relaxation time changes with energy, and not on its length. The second set of values has scattering in proportion to the density of states, which in doped crystals missed measurements by more, nearly always falling short, and sometimes had the wrong sign.", "Doping only moves the Fermi level in the static crystal's bands, which is crude at 10²¹ per cm³. Phonon drag and polarons are left out, and whether the crystal can be so doped or so heated isn't calculated.", "The remaining notes are on the crystal's structure and ground state.", "The gap of an oxide of Zn, Cd, In or tetravalent Sn in r²SCAN is often half the real one."], "caution": "Some of these results are doubtful; see the notes after them.", "values": {"net_doping_per_cm3": [1e+18, 1e+19, 1e+20, 1e+21], "seebeck_coefficient_microvolt_per_K": {"300 K": [634, 438, 252, 102], "600 K": [744, 546, 350, 169], "900 K": [764, 602, 405, 215]}, "seebeck_coefficient_with_scattering_by_density_of_states_microvolt_per_K": {"300 K": [522, 328, 164, 65], "600 K": [662, 465, 274, 119], "900 K": [-208, 512, 338, 161]}, "seebeck_coefficient_by_axis_microvolt_per_K": {"a": {"300 K": [629, 433, 247, 101], "600 K": [743, 545, 349, 170], "900 K": [768, 604, 407, 218]}, "c": {"300 K": [650, 452, 264, 106], "600 K": [749, 551, 354, 166], "900 K": [753, 598, 401, 208]}}, "conductivity_over_relaxation_time_1e18_per_ohm_m_s": {"300 K": [0.014, 0.14, 1.3, 13], "600 K": [0.013, 0.13, 1.3, 13], "900 K": [0.013, 0.13, 1.3, 12]}, "conductivity_over_relaxation_time_by_axis_1e18_per_ohm_m_s": {"a": {"300 K": [0.015, 0.15, 1.5, 14], "600 K": [0.014, 0.14, 1.4, 14], "900 K": [0.014, 0.14, 1.4, 14]}, "c": {"300 K": [0.01, 0.1, 1.1, 12], "600 K": [0.011, 0.11, 1.1, 11], "900 K": [0.011, 0.11, 1.1, 10]}}, "undoped_seebeck_coefficient_microvolt_per_K": {"900 K": -526}, "undoped_seebeck_coefficient_with_scattering_by_density_of_states_microvolt_per_K": {"900 K": -632}, "undoped_seebeck_coefficient_by_axis_microvolt_per_K": {"a": {"900 K": -513}, "c": {"900 K": -554}}, "undoped_conductivity_over_relaxation_time_1e18_per_ohm_m_s": {"900 K": 0.0062}, "undoped_conductivity_over_relaxation_time_by_axis_1e18_per_ohm_m_s": {"a": {"900 K": 0.0063}, "c": {"900 K": 0.0062}}, "undoped_carriers_of_each_sign_per_cm3": {"900 K": 4.7e+16}, "fermi_level_below_the_valence_band_top_eV": {"300 K": [-0.11, -0.05, 0.01, 0.12], "600 K": [-0.3, -0.18, -0.05, 0.1], "900 K": [-0.51, -0.33, -0.15, 0.06]}, "conductivity_mass_in_electron_masses": {"300 K": [2.1, 2.1, 2.1, 2.1], "600 K": [2.1, 2.1, 2.1, 2.2], "900 K": [2.2, 2.2, 2.2, 2.3]}, "seebeck_mass_in_electron_masses": {"300 K": [3.0, 3.0, 3.2, 3.7], "600 K": [3.5, 3.5, 3.5, 3.6], "900 K": [3.6, 3.6, 3.6, 3.7]}, "highest_power_factor_over_relaxation_time_1e10_W_per_m_K2_s": {"300 K": 14, "600 K": 37, "900 K": 58}, "doping_at_that_power_factor_per_cm3": {"300 K": 8e+20, "600 K": 1e+21, "900 K": 1e+21}, "seebeck_coefficient_at_that_power_factor_microvolt_per_K": {"300 K": 113, "600 K": 169, "900 K": 215}, "gap_of_these_bands_eV": 1.18}, "structure": {"cell": {"a": 3.229, "c": 23.531}, "sites": [["Zn", "3a", 0, 0, 0], ["Zn", "3a", 0, 0, 0.2221], ["Zn", "3a", 0, 0, 0.4444], ["O", "3a", 0, 0, 0.0839], ["O", "3a", 0, 0, 0.3062], ["O", "3a", 0, 0, 0.5283]], "relaxed_in": "r²SCAN", "starting_structure": "a calculated one from the Open Quantum Materials Database"}, "ground_state": {"method": "r²SCAN", "program": "dft", "energy_above_hull_meV_per_atom": 0, "magnetic_order": "none"}, "notes_on_the_results": {"notes": ["The undoped crystal's own electrons and holes change the coefficient by 10 μV/K or more up to 10¹⁸ per cm³ at 900 K, and the second set's often at heavier doping and lower temperature too. Those values hang on the gap, and on giving electrons and holes the same relaxation time. r²SCAN usually makes a gap too narrow. HSE06 gives these bands a gap of 2.47 eV.", "The bands have a gap of 1.18 eV, against a gap of 1.20 eV without spin–orbit coupling.", "Within 0.3 eV of their top, the valence bands have maxima at Γ (one valley), at Γ (one valley, 0.03 eV lower), at Γ (one valley, 0.08 eV lower), at the zone-boundary point k = (0, 0, 1.5) (one valley, 0.22 eV lower) and further off at other points. Here k is in the reciprocal axes of the conventional cell. Valleys with a barrier of under 15 meV between them count as one.", "The undoped values hang on the gap, and the coefficient above all on the assumption that electrons and holes have the same relaxation time. At 900 K they hold only for a perfect crystal, since a real one's defects can outnumber so few carriers. At 300 and 600 K the gap is too wide for the sums to give them.", "The highest power factor is sought among the dopings of 10¹⁷ to 10²¹ per cm³ that give the coefficient the carriers' own sign, and leave the Fermi level within 0.5 eV of the gap. At 600 and 900 K it is still rising at one of those limits."]}, "run_times": {"this_property": ["r²SCAN+SOC single point with band energies (6 atoms, 144 k-points, bands at 72 k-points): 5 s on 16 vCPUs (AMD EPYC).", "r²SCAN+SOC single point with band energies, 2 runs (6 atoms, 144 k-points): 9 s (bands at 12 k-points) and 11 s (bands at 47 k-points) on 4 vCPUs (AMD EPYC).", "BoltzTraP2, band interpolation and Boltzmann transport (6 atoms, 16 bands, 111 irreducible k-points): 9 s on 4 vCPUs (AMD EPYC).", "BoltzTraP2, band interpolation and search for valleys (6 atoms, 16 bands, 111 irreducible k-points): 9 s on 4 vCPUs (AMD EPYC).", "Together these used 3.9 vCPU-minutes."]}}